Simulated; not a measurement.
{"formula": "Ca5Cu", "space_group": "C2/m", "property": "electric field gradients and quadrupole couplings", "method": {"name": "r²SCAN", "program": "dft", "known_error": "In our tests on 74 crystals, 83 quadrupole couplings of various elements lay typically 10% from the measured ones, and within 25% four times in five, though small ones can be far off."}, "notes": ["The gradients are for atoms at rest. Vzz is the tensor's principal value of largest size. A coupling is the size of eQVzz/h, for the isotope's tabulated quadrupole moment Q (Stone, IAEA, INDC(NDS)-0833, 2021). A site's number counts its element's sites in the structure's order."], "caution": "Some of these results are doubtful; see the notes after them.", "structure": {"cell": {"a": 13.103, "b": 3.778, "c": 9.446, "beta": 113.28}, "sites": [["Ca", "2a", 0, 0, 0], ["Ca", "4i", 0.3264, 0, 0.2165], ["Ca", "4i", 0.3787, 0, 0.6204], ["Cu", "2c", 0, 0, 0.5]], "relaxed_in": "r²SCAN", "starting_structure": "a calculated one from the Alexandria database"}, "values": {"sites": {"Ca1": {"Vzz_1e21_V_per_m2": -0.46, "asymmetry": 0.24, "isotope": "43Ca", "quadrupole_coupling_size_MHz": 0.449, "highest_NQR_line_MHz": 0.096}, "Ca2": {"Vzz_1e21_V_per_m2": -0.54, "asymmetry": 0.12, "isotope": "43Ca", "quadrupole_coupling_size_MHz": 0.537, "highest_NQR_line_MHz": 0.115}, "Ca3": {"Vzz_1e21_V_per_m2": 1.57, "asymmetry": 0.53, "isotope": "43Ca", "quadrupole_coupling_size_MHz": 1.55, "highest_NQR_line_MHz": 0.322}, "Cu": {"Vzz_1e21_V_per_m2": -3.67, "asymmetry": 0.39, "Vzz_axis": "at 89° to its shortest bond (to Ca)", "isotope": "63Cu", "quadrupole_coupling_size_MHz": 19.5, "highest_NQR_line_MHz": 10.0}}}, "ground_state": {"method": "r²SCAN", "program": "dft", "energy_above_hull_meV_per_atom": 75, "magnetic_order": "none"}, "notes_on_the_results": {"notes": ["By Löwdin's projections, Cu's d orbitals hold 9.78 electrons, and dxy + dx²−y² − (dxz + dyz)/2 − dz² is −0.01, with z along the axis of Vzz. These counts move charge from anions to cations, so they compare only between sites with like neighbours, and to about 0.03 electron. A positive imbalance makes Vzz more positive, but uneven p orbitals, which aren't counted, often outweigh it.", "At Ca1, Ca2 and Ca3, a coarser mesh of k-points may change the gradient by up to a quarter, or by 0.04 × 10²¹ V/m² where it is small.", "The remaining notes are on the crystal's structure and ground state.", "Another structure of this formula, one from Alexandria in space group Pmma, lies 25 meV per atom below the crystal.", "No moments are counted, by the atomic spheres and the net moment, but the run that gives the ground state's energy is spin-polarised, which the real crystal may not be. Its spin density's absolute value adds up to 0.28 μB per atom. Other results here may be for a state without spin."]}, "run_times": {"this_property": ["r²SCAN single point with electric field gradients, 2 runs (6 atoms): 12 s (960 k-points) and 30 s (2,100 k-points) on 16 vCPUs (Intel Xeon).", "r²SCAN single point (6 atoms, 432 k-points, spin-polarised): 87 s on 16 vCPUs (Intel Xeon).", "Together these used 34 vCPU-minutes."]}}